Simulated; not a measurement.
{"formula": "KNdTe2", "space_group": "R-3m", "property": "relaxed structure and formation energy", "method": {"name": "r²SCAN+rVV10", "program": "our DFT code", "known_error": "On compounds with a large volume per atom in our tests, it missed measured formation enthalpies by 0.06 eV per atom and volumes by 1.7% on average. Its competing phases and elements may have used one too. Put on one zero, their energies agreed within 0.13 meV per atom in nine of ten, but about one magnetic run in fifty ended in another state."}, "notes": ["A learned potential took the relaxation's first steps, and DFT finished it. No distortion of lower symmetry was looked for, except any that an order of spins or orbitals brings, so the crystal may be unstable against one.", "The values with spin–orbit coupling rest on a further run, with no atom moved. All the others leave it out. In our tests on six compounds, our DFT code and VASP differed by 0.01 eV per atom on average in the coupling's effect on the formation energy.", "The hull is built from a list of measured and predicted phases of these elements, in the same method. Most of those were relaxed by a learned potential and then loosely by DFT, which in a few left the potential's cell as it was.", "The formation energy is relative to bcc K, double hcp Nd and trigonal Te.", "Our list of phases has no other structure of this formula, so none was compared.", "Nd is calculated as trivalent, with its 4f electrons held in the core, so their moment and levels are left out. Its PAW file is pslibrary's, regenerated with an added f projector that was set by agreement with VASP.", "Holding 4f in the core leaves false steps in formation energy from one lanthanide to the next. The energy above the hull mostly cancels these steps. A frozen 4f shell overstates the lanthanides' contraction. In our r²SCAN tests against measured cells, insulators' volumes were typically 2% too large with Pr or Nd and 1 to 2% too small with Dy to Tm, against 0.5% too large with Y, La or Lu.", "The gap in r²SCAN+rVV10 is typically 20 to 30% too narrow, by our tests.", "With spin–orbit coupling a gap in r²SCAN+rVV10 is usually too narrow, so it needn't be nearer the real one than the gap without.", "Its values with spin–orbit coupling are our DFT code's without it, plus the changes that VASP finds in r²SCAN, since our DFT code can't add it with our PAW files that hold 4f electrons in the core."], "structure": {"cell": {"a": 4.583, "c": 24.335}, "sites": [["K", "3a", 0, 0, 0], ["Nd", "3b", 0, 0, 0.5], ["Te", "6c", 0, 0, 0.2395]], "relaxed_in": "r²SCAN+rVV10", "before_relaxation": {"source": "a measured one from the Crystallography Open Database", "space_group": "R-3m", "cell": {"a": 4.578, "c": 24.439}, "sites": [["K", "3a", 0, 0, 0], ["Nd", "3b", 0, 0, 0.5], ["Te", "6c", 0, 0, 0.2385]]}}, "values": {"formation_energy_eV_per_atom": -1.675, "energy_above_hull_meV_per_atom": 0, "band_gap_eV": 1.5, "gap_is_direct": false, "least_direct_gap_eV": 2.26, "density_g_per_cm3": 4.94, "volume_Å3_per_atom": 36.89, "magnetic_order_without_4f_moments": "none", "formation_energy_with_spin_orbit_eV_per_atom": -1.661, "band_gap_with_spin_orbit_eV": 1.21, "least_direct_gap_with_spin_orbit_eV": 2.06, "dimensions_of_bonding": 3, "is_polar": false, "nearest_neighbours_Å": {"Nd–Te": 3.18, "K–Te": 3.5}, "neighbours": {"K": "6 Te at 3.50 Å [KTe₆ octahedron, angles 82 to 98°]", "Nd": "6 Te at 3.18 Å [NdTe₆ octahedron]", "Te": "3 Nd at 3.18 Å and 3 K at 3.50 Å"}, "lowest_mixture_of_other_formulas": [{"formula": "Nd2Te3", "space_group": "Pnma", "share_of_atoms": 0.625, "formation_energy_eV_per_atom": -1.743, "structure_is_from": "the Materials Project"}, {"formula": "K2Te", "space_group": "Fm-3m", "share_of_atoms": 0.375, "formation_energy_eV_per_atom": -1.205, "structure_is_from": "the Materials Project"}], "energy_above_that_mixture_meV_per_atom": -133}, "measured": ["Measured at an unlisted temperature: a = 4.578 Å and c = 24.439 Å (Stöwe et al., Zeitschrift für anorganische und allgemeine Chemie 629, 1925, 2003; COD 1533755). The relaxed volume is 0.2% smaller. In the measured cell, the relaxed fractional coordinates put every atom within 0.03 Å of its measured place.", "Measured: volume 36.97 Å³/atom (diffraction)."], "notes_on_the_results": {"notes": ["Through its 6 Te, Nd shares edges with 6 Nd. That count leaves out K.", "The relaxed crystal is itself among the listed phases, one from the Materials Project, and the Materials Project or the COD lists a sample in its space group.", "No moments survive from a start with parallel spins.", "The band gap is indirect, from Γ to the zone-boundary point k = (0, 0.5, 1). The least direct gap lies at the zone-boundary point k = (0, 0.5, 1). Here k is in the reciprocal axes of the conventional cell.", "In VASP's r²SCAN, the gap with spin–orbit coupling is 1.24 eV, against 1.54 eV without it. Its band edges weren't searched for again with spin–orbit coupling, so its gap with that may be too wide."]}, "run_times": {"relaxation_and_ground_state": ["Our DFT code, r²SCAN+rVV10 single point (4 atoms, 64 k-points, spin-polarised): 8 s on 4 vCPUs (AMD EPYC).", "Our DFT code, r²SCAN+rVV10 relaxation, 2 runs (4 atoms): 8 s (64 k-points, 5 steps) and 11 s (256 k-points, 3 steps) on 4 vCPUs (AMD EPYC).", "Our DFT code, r²SCAN+rVV10 single point with band energies, 2 runs (4 atoms, 64 k-points): 6 s (bands at 14 k-points) and 7 s (bands at 48 k-points) on 4 vCPUs (AMD EPYC)."]}}